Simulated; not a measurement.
{"formula": "KEuPS4", "space_group": "Pnma", "property": "orbital make-up of the electronic states", "method": {"name": "r²SCAN+rVV10, with Löwdin's projections of the states", "program": "our DFT code", "known_error": "In our tests on 61 crystals, our DFT code and VASP agreed within 0.05 eV on a centre and 1 point on a share nine times in ten, but another choice of orbitals often changes a share by 10 to 60% of itself, and typically moves a centre by 0.1 eV, or by 0.3 for an early metal's d and 0.7 for a metal's p."}, "notes": ["Our DFT code projects the states on free atoms' orbitals, made orthogonal by Löwdin's method, and our own script averages over energy, so counts and shares are approximate.", "A shell's centre is the mean energy of the middle 80% of its filled states, over all its element's atoms, and its marks are the means around their 10% and 90% points. Its count includes its share of the bonds, so a formally empty shell has one too.", "Energies are from the valence-band top, and states are counted down to −12 eV, or −17 for K 3p, Eu 5d, P 3p and S 3p. A shell may have gaps between its marks, so its centre is a mean and needn't be a level. Weight in a distant band can pull a mark far out, and the centre too.", "The shares of the highest filled and the lowest empty state are means over any states that are degenerate with them. Those within 0.3 eV can differ, since a flatter band nearby can outweigh that state.", "The d shell of Eu is wide enough to take in part of the neighbours' states, so its weight in the filled states can be too high.", "These states are calculated without spin–orbit coupling, which would split Eu 4f.", "The remaining notes are on the crystal's structure and ground state.", "r²SCAN can make the volume of a compound of divalent Eu 5% too small.", "r²SCAN puts europium's filled 4f states too high, so the real gap may be much wider than r²SCAN's.", "r²SCAN+rVV10 can choose the wrong magnetic order, or give one to a crystal that really has none."], "caution": "Some of these results are doubtful; see the notes after them.", "values": {"filled_shells": {"K 3p": {"electrons_per_atom": 6.0, "centre_eV": -15.45, "lower_mark_eV": -15.5, "upper_mark_eV": -15.1}, "Eu 5d": {"electrons_per_atom": 1.3, "centre_eV": null, "lower_mark_eV": null, "upper_mark_eV": -2.9}, "Eu 4f": {"electrons_per_atom": 6.9, "centre_eV": -0.11, "lower_mark_eV": -0.2, "upper_mark_eV": -0.1}, "P 3p": {"electrons_per_atom": 2.8, "centre_eV": null, "lower_mark_eV": null, "upper_mark_eV": -6.7}, "S 3p": {"electrons_per_atom": 4.6, "centre_eV": -4.39, "lower_mark_eV": -7.4, "upper_mark_eV": -2.9}}, "shares_within_0.3_eV_of_the_valence_band_top_percent": {"Eu 4f": 98, "S 3p": 1, "Eu 5d": 1, "the rest": 1}, "shares_within_0.3_eV_of_the_conduction_band_bottom_percent": {"S 3p": 37, "Eu 5d": 13, "Eu 4f": 4, "P 3p": 2, "the rest": 44}, "shares_of_the_highest_filled_state_percent": {"Eu 4f": 96, "S 3p": 4}, "shares_of_the_lowest_empty_state_percent": {"S 3p": 32, "Eu 5d": 17, "Eu 4f": 10, "P 3p": 1, "the rest": 39}, "other_spins_edge_below_the_valence_band_top_eV": 2.43, "other_spins_edge_above_the_conduction_band_bottom_eV": 0.05, "top_and_bottom_have_opposite_spins": false}, "structure": {"cell": {"a": 16.644, "b": 6.581, "c": 6.42}, "sites": [["K", "4c", 0.2115, 0.25, 0.0181], ["Eu", "4c", 0.4782, 0.25, 0.205], ["P", "4c", 0.4022, 0.25, 0.719], ["S", "4c", 0.0232, 0.25, 0.8465], ["S", "4c", 0.3319, 0.25, 0.4606], ["S", "8d", 0.1212, 0.5012, 0.4002]], "relaxed_in": "r²SCAN+rVV10", "starting_structure": "a measured one from the Crystallography Open Database"}, "ground_state": {"method": "r²SCAN+rVV10", "program": "our DFT code", "energy_above_hull_meV_per_atom": 0, "magnetic_order": "ferromagnetic", "kind_of_order_is_decided_in_this_method": false}, "notes_on_the_results": {"notes": ["Part of Eu 5d lies far down, among the s bands, which pull its lower mark down to −14.8 eV, and can pull its centre too, which comes out at −5.79 eV, so neither is given as a value.", "Part of P 3p lies far down, among the s bands, which pull its lower mark down to −14.9 eV, and can pull its centre too, which comes out at −9.79 eV, so neither is given as a value.", "The highest energy at which K 3p holds most of the states is −15.34 eV, and the next band begins 0.35 eV above that.", "The rest of the states lies in shells that aren't named, such as most elements' outer s, or in no orbital, as between the atoms. At the conduction-band bottom it is so large that the named shells are a poor description. Most metals' empty p shells aren't projected on, so their neighbours' counts and shares take in part of that weight.", "The remaining notes are on the crystal's structure and ground state.", "The magnetic order is undecided, since the lowest states are too close to rank with confidence."]}, "run_times": {"this_property": ["Our DFT code, r²SCAN+rVV10 single point with density of states (28 atoms, 75 k-points, 324-point k-mesh for the density of states, spin-polarised): 4.0 min on 16 vCPUs (AMD EPYC)."]}}